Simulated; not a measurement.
{"formula": "MnPdTe3", "space_group": "Pm", "property": "magnetocrystalline anisotropy and orbital moments", "method": {"name": "r²SCAN with spin–orbit coupling, in the projected form, by second variation, summed by tetrahedra", "program": "dft", "known_error": "On 20 ferromagnetic metals in our tests, given their measured structures and orders, it had the measured easy direction for 16 and the anisotropy constant within a factor of two for 10, but another order can reverse its sign. r²SCAN has no unique form for spins that can tilt. On 60 random magnets with small cells, in the DFT code but with smearing, older PAW data and coarser k-meshes, the spin–orbit part in its multicollinear form, which we trust less, differed from the projected form's by a median of 21%, and had the other sign for 6. In the projected form, second variation came within 10% of self-consistent runs for 56 of the 58 of those that had both."}, "notes": ["The anisotropy field is 2K/M, the magnetic hardness is √(K/μ₀M²), and the bound on the energy product is for a coercivity as large as that field.", "The anisotropy is for 0 K, and includes the dipolar energy. We haven't tested the orbital moments against measurements.", "An element's sites are numbered as they come in the structure.", "The remaining notes are on the crystal's structure and ground state.", "r²SCAN+rVV10 can give a metal moments that are too large, or that the real one lacks, and can choose the wrong order."], "structure": {"cell": {"a": 5.535, "b": 3.946, "c": 6.31, "beta": 112.13}, "sites": [["Mn", "1a", 0, 0, 0], ["Pd", "1b", 0.4175, 0.5, 0.2954], ["Te", "1a", 0.21, 0, 0.4521], ["Te", "1a", 0.5186, 0, 0.0552], ["Te", "1b", 0.8617, 0.5, 0.6878]], "relaxed_in": "r²SCAN+rVV10", "starting_structure": "a calculated one from the Alexandria database"}, "values": {"anisotropy_constant_MJ_per_m3": 1.47, "anisotropy_energy_meV_per_magnetic_atom": 1.2, "easy_axis": "[1 0 0.65]", "hard_axis": "[−0.57 0 1]", "direction_is_clear_of_the_k_point_error": true, "anisotropy_field_T": 12, "magnetic_hardness_parameter": 4.42, "bound_on_the_energy_product_kJ_per_m3": 19, "spin_magnetisation_T": 0.31, "orbital_moments_μB": {"spins along [1 0 0.65]": {"Mn": 0.04, "Pd": 0.003, "Te1": 0.004, "Te2": 0.011, "Te3": 0.037}, "spins along b": {"Mn": 0.046, "Pd": 0.02, "Te1": 0.0, "Te2": 0.007, "Te3": 0.029}}}, "ground_state": {"method": "r²SCAN+rVV10", "program": "dft", "energy_above_hull_meV_per_atom": 144, "magnetic_order": "ferromagnetic"}, "notes_on_the_results": {"notes": ["Spin–orbit coupling is added to the collinear state by second variation. In r²SCAN the spin moments within atomic spheres are Mn 3.87, Pd −0.10, Te1 −0.10, Te2 −0.08, Te3 −0.18 μB.", "The easiest direction is [1 0 0.65]. Spins along b cost 1.17 meV per magnetic atom more, and along [−0.57 0 1], the hardest, 2.46. The barrier between the first two is K = 1.47 MJ/m³, to within about 0.19 from the k-points and how they are summed.", "In meV per magnetic atom, the energy along b less that along [1 0 0.65] is made of +1.08 from spin–orbit coupling in second variation with smearing, +0.13 from removing the smearing and −0.03 from the dipolar fields between the atoms (without a sample's shape). Half the change in each element's spin–orbit energy is Mn −0.09, Pd −0.32, Te +1.72. That splits what two elements cause together equally between them, and would add up to the first part if second order were exact.", "Orbital moments are means over a site's atoms, projected on orthogonalised (Löwdin) atomic orbitals, in second variation, and positive where parallel to the atom's spin.", "The dipolar part is summed over the spin density of the run without spin–orbit coupling. It leaves out each atom's field on itself, taking an atom to be all the points that lie nearest to it.", "In its projected form, r²SCAN sees the spin density only along the direction that is being tested, so a tilt of the spins away from that direction has no exchange field.", "The finest k-mesh has 8,100 points. The directions' energies are summed on it by tetrahedra, which have no smearing but converge more slowly with the k-mesh. The density, the spin and orbital moments and the elements' shares have a Gaussian smearing of 0.1 eV. The PAW data and the cutoff, of 528 eV, are the defaults of the DFT code."]}, "run_times": {"this_property": ["r²SCAN single point (5 atoms, 300 k-points, spin-polarised): 34 s on 4 vCPUs (Intel Xeon).", "NumPy and SciPy, dipolar sum over the spin density: 3 s on 4 vCPUs (Intel Xeon).", "r²SCAN single point with force-theorem magnetic anisotropy, continued from the converged state, 2 runs (5 atoms, 300 k-points, spin-polarised): 4.8 min (2,400-point k-mesh for the non-self-consistent bands) and 13 min (8,100-point k-mesh for the non-self-consistent bands) on 4 vCPUs (Intel Xeon).", "Together these used 73 vCPU-minutes."]}}